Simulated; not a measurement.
{"formula": "SrCa3", "space_group": "Pmm2", "property": "orbital make-up of the electronic states", "method": {"name": "r²SCAN, with Löwdin's projections of the states", "program": "our DFT code", "known_error": "In our tests on 61 crystals, our DFT code and VASP agreed within 0.05 eV on a centre and 1 point on a share nine times in ten, but another choice of orbitals often changes a share by 10 to 60% of itself, and typically moves a centre by 0.1 eV, or by 0.3 for an early metal's d and 0.7 for a metal's p."}, "notes": ["Our DFT code projects the states on free atoms' orbitals, made orthogonal by Löwdin's method, and our own script averages over energy, so counts and shares are approximate."], "caution": "The crystal's structure or ground state is in some doubt; see the notes after the results.", "values": {"shares_at_the_fermi_level_percent": null}, "structure": {"cell": {"a": 4.039, "b": 6.555, "c": 7.004}, "sites": [["Sr", "1a", 0, 0, 0], ["Ca", "1b", 0, 0.5, 0.3369], ["Ca", "1c", 0.5, 0, 0.5008], ["Ca", "1d", 0.5, 0.5, 0.8288]], "relaxed_in": "r²SCAN", "starting_structure": "a calculated one from the Alexandria database"}, "ground_state": {"method": "r²SCAN", "program": "our DFT code", "energy_above_hull_meV_per_atom": 0, "magnetic_order": "ferromagnetic"}, "notes_on_the_results": {"notes": ["This analysis names no shell of its elements.", "A run for this analysis departs from the ground state's: the energy differs by over 25 meV per atom. So one of the two isn't converged, or they are in different states. For that reason its figures, which follow, don't count as the crystal's values. States at the Fermi level, per eV and per atom of each element: Sr 4d 0.448 and Ca 3d 0.284. So the states there are 24% Sr 4d, 46% Ca 3d and 29% in other orbitals. The d shells of Sr and Ca are wide enough to take in part of their neighbours' states, so their shares can be too high. All the states, of both spins, per eV and atom: 0.461 at the Fermi level. Below it they average 0.843 over 0.3 eV and 0.783 over 1.5 eV, and above it 1.733 and 1.483. Averaged over about 0.1 eV, the curve that gives those means has 1.038 at its own Fermi level, so the figures at the Fermi level depend much on how the states are smeared and sampled. Within 1.5 eV of the Fermi level, and averaged over about 0.1 eV, that density is highest (2.34) at +0.40 eV, and stays above half of that from +0.03 to +0.72 eV. It is lowest (0.58) at the lower end of that range.", "The remaining notes are on the crystal's structure and ground state.", "DFT often gives a metal weak moments that the real one lacks, so this one's may not be real."]}, "run_times": {"this_property": ["Our DFT code, r²SCAN single point with density of states, 4 runs (4 atoms, 1,600-point k-mesh for the density of states, spin-polarised): from 98 s (270 k-points) to 4.7 min (832 k-points) on 16 vCPUs, summing to 10 min."]}}